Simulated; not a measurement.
{"formula": "La6Ru2In", "space_group": "C2/m", "property": "plasma frequency and Fermi velocity", "method": {"name": "r²SCAN", "program": "The DFT code and BoltzTraP2 26.3.1", "known_error": "In our tests on 28 metals, its plasma frequencies missed the measured ones by 13% in the median and were mostly too high, most of all in the magnets Fe and FeSn, at 1.7 and 2.6 times the measured."}, "notes": ["BoltzTraP2 interpolated the bands from 1573 irreducible k-points. The sums over the Fermi surface are at 300 K, without spin–orbit coupling. The plasma frequency is Drude's, unscreened. All electrons are taken to have one mean free path λ, which isn't calculated. Correlations that make electrons heavier are left out."], "structure": {"cell": {"a": 10.775, "b": 5.264, "c": 9.424, "beta": 97.23}, "sites": [["La", "4i", 0.0728, 0, 0.3534], ["La", "4i", 0.3014, 0, 0.8779], ["La", "4i", 0.384, 0, 0.3385], ["Ru", "4i", 0.2715, 0, 0.6176], ["In", "2a", 0, 0, 0]], "relaxed_in": "r²SCAN", "starting_structure": "a calculated one from the Alexandria database"}, "values": {"plasma_frequency_eV": 2.95, "rms_fermi_velocity_1e5_m_per_s": 3.3, "resistivity_times_mean_free_path_1e-16_ohm_m2": 19.4, "lowest_plasma_frequency_eV": 2.76, "highest_plasma_frequency_eV": 3.07, "resistivity_times_mean_free_path_along_best_axis_1e-16_ohm_m2": 17.6, "resistivity_times_mean_free_path_along_worst_axis_1e-16_ohm_m2": 22.7}, "ground_state": {"method": "r²SCAN", "program": "dft", "energy_above_hull_meV_per_atom": 60, "magnetic_order": "none"}, "notes_on_the_results": {"notes": ["The plasma frequency is 3.07 eV at 7° from [10−1], 3.01 along b and 2.76 at 15° from [101], with a root mean square of 2.95. On their own k-mesh, these sums have 0.90 states per eV and atom at the Fermi level.", "The resistivity times λ is 17.6 × 10⁻¹⁶ Ω m² at 12° from [10−1], 18.7 along b and 22.7 at 20° from [101], with a harmonic mean of 19.4."]}, "run_times": {"this_property": ["r²SCAN single point with band energies, 7 runs (9 atoms, 180 k-points): from 16 s (bands at 86 k-points) to 50 s (bands at 1,573 k-points) on 16 vCPUs, summing to 3.3 min.", "BoltzTraP2, band interpolation and Boltzmann transport, 4 runs (9 atoms, 7 bands): from 2 s (86 irreducible k-points) to 10 s (1,573 irreducible k-points) on 4 vCPUs (AMD EPYC), summing to 17 s.", "Together these used 54 vCPU-minutes."]}}